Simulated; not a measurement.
{"formula": "PrFe4B4", "space_group": "P4_2/n", "property": "altermagnetism and spin splitting", "method": {"name": "r²SCAN", "program": "our DFT code", "known_error": "Its classing of a given order agreed with a second analysis for all 137 antiferromagnets in our tests, so it is as sure as the calculated order and structure."}, "notes": ["The class leaves out the moments of the 4f electrons that are held in the core, and so holds only while those have no order of their own.", "The remaining notes are on the crystal's structure and ground state.", "Pr is calculated as trivalent, with its 4f electrons held in the core, so their moment and levels are left out. Its PAW file is pslibrary's, regenerated with an added f projector that was set by agreement with VASP.", "r²SCAN puts the magnetic metals Cr, Fe and Co too low in energy beside many of their compounds, so one that has been made can seem unstable, most of all where that element is among its competing phases.", "r²SCAN can give a metal moments that are too large, or that the real one lacks, and can choose the wrong order."], "values": {"is_altermagnet_without_4f_moments": false, "largest_spin_moment_within_a_sphere_without_4f_moments_μB": 1.85, "best_other_order_less_best_altermagnet_meV_per_magnetic_atom": -82}, "structure": {"origin_choice": 2, "cell": {"a": 7.146, "c": 3.865}, "sites": [["Pr", "2a", 0.25, 0.25, 0.25], ["Fe", "8g", 0.1153, 0.6338, 0.1356], ["B", "8g", 0.0504, 0.9174, 0.1393]], "relaxed_in": "r²SCAN", "starting_structure": "a calculated one from the Materials Project"}, "ground_state": {"method": "r²SCAN", "program": "our DFT code", "energy_above_hull_meV_per_atom": 53, "magnetic_order_without_4f_moments": "antiferromagnetic"}, "notes_on_the_results": {"notes": ["In the calculated order, spins are opposed in all of the Fe–Fe pairs at 2.54 Å and in half at 2.64 Å. The real crystal's pattern can be another.", "It isn't an altermagnet, since a translation takes one spin's atoms to the other's, which makes the two spins' bands the same at every k-point. Of the orders that were searched, the best altermagnet lies 82 meV per Fe higher. That compares the best order of each sort on the structure and k-points of the search's rougher runs, and so leaves out what each gains by relaxing."]}}